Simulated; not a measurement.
{"material": "VPt₃ on InAlAs₂(110)", "family": "metallic compounds on III–V and II–VI semiconductors", "design": {"semiconductor": "InAlAs2", "face": "(110)", "contact": "VPt3"}, "name": "VPt₃ on InAlAs₂(110)", "semiconductor": "InAlAs2", "semiconductor_face": "(110)", "contact": "VPt3", "contact_structure": "relaxed from COD 2311011", "contact_space_group": "I4/mmm", "spin": "none, so any magnetic order is left out", "terminating_element": null, "segregated_element": null, "method": "Periodic cells of alternating semiconductor and contact, each with two interfaces and its own orientation of the contact, which takes the strain. The learned potential PET-MAD chose each cell's endings and arrangement. Our DFT code then relaxed all but the semiconductor's middle in r²SCAN (PAW, 480 eV). A barrier joins r²SCAN's Fermi level to the bulk's HSE06 band edges through the electrostatic potential in that middle, with spin–orbit coupling in the valence edge. It and the interface energy are means of the cell's two interfaces. The interface energy is against the bulk semiconductor and the strained contact, whose strain energy is the learned potential's, at the chemical potentials given, which are in the middle of any range that is left free, and against the pure element for any added atoms. That with no reservoir has each cell at the potentials that favour it least, of those that the two crystals allow with the difference between the two mixed elements held as given. A relaxation has settled once its forces are under 0.12 eV/Å and the next step promises under 0.03 eV, or once they are under 0.35 eV/Å and two steps have gained under 0.03 eV.", "check_against_measurements": {"summary": "This method failed its comparison with measurements on such contacts. Against 47 published barriers of cleanly laid contacts on III–V crystals, nearly all pure metals and two on an antimony-covered face, it was 0.30 eV off (root mean square), and 0.19 eV too low on average. The difference between two contacts on one crystal was 0.22 eV off, which is worse than the 0.17 eV of predicting none, though the difference between two semiconductors under one metal did beat that. These compounds, the ordered alloys and interface energies are unchecked. So these values are this method's, and aren't known to be a real contact's.", "properties": {}}, "notes": ["arsenic's chemical potential is against its layers as r²SCAN relaxed them, which lie much further apart than in grey arsenic", "every interface is clean and at 0 K; the search lets the outer 3 to 4 Å of each crystal mix, which for a reactive metal can take up most or all of the contact, as that may be only 11 Å thick", "the search is short and can miss the lowest arrangement, and the barriers have no image lowering or band bending", "the k-mesh is shifted to leave out the zone's centre, so states at a band's very edge aren't sampled; a negative barrier means that the Fermi level lies in the band, and its size is rough", "VASP supplied the band edges' small steps from the k-mesh to the true extrema, and the spin–orbit shift", "the two mixed elements' chemical potentials differ as the energies of formation of InAs and AlAs do, or as nearly as the contact allows", "InAlAs₂ is an ordered crystal, which stands for the alloy with equal parts"], "caution": "Some of these results are doubtful; see the notes after them.", "electron_barrier_eV": 0.78, "hole_barrier_eV": 0.58, "hse06_band_gap_eV": 1.36, "interface_energy_J_per_m2": 0.04, "interface_energy_with_no_reservoir_J_per_m2": 0.65, "values_are": "means over the cells", "cells_without_a_result": 0, "barrier_standard_error_eV": 0.14, "barrier_standard_error_is": "from the 0.14 eV by which such a contact's cells usually scatter", "chemical_potentials_against_the_elements_eV": {"In": -0.37, "Al": -0.85, "As": -0.37, "V": -0.98, "Pt": -0.33}, "cells": [{"contact_face": "(101)", "contact_strains_percent": [1.8, -4.8], "area_angstrom2": 49.0, "formula": "Al14As25In14Pt35V9", "electron_barrier_eV": 0.78, "hole_barrier_eV": 0.58, "interface_energy_J_per_m2": 0.04, "k_mesh": [4, 4, 1], "largest_force_eV_per_angstrom": 0.105, "relaxation_settled": true, "thickest_mixed_layer_angstrom": 3.4, "contact_atoms": 44, "contact_atoms_over_3.6_angstrom_from_the_semiconductors": 16, "structure_from_the_learned_potential": {"lattice_angstrom": [[4.156, 5.901, 0.0], [-4.156, 5.901, 0.0], [1.331, 3.466, 39.611]], "species": ["V", "V", "V", "Pt", "Pt", "Pt", "Al", "Al", "In", "Pt", "Pt", "Pt", "Pt", "Pt", "As", "As", "Pt", "In", "As", "In", "Al", "Al", "As", "As", "As", "As", "In", "In", "Al", "As", "Al", "As", "As", "As", "In", "In", "Al", "As", "Al", "As", "As", "As", "In", "In", "Al", "As", "Al", "As", "As", "As", "In", "In", "Al", "Al", "As", "As", "As", "As", "In", "In", "Pt", "As", "In", "Pt", "As", "Pt", "Pt", "Pt", "Al", "Al", "Pt", "Pt", "Pt", "V", "V", "V", "Pt", "Pt", "Pt", "Pt", "Pt", "Pt", "Pt", "Pt", "Pt", "V", "V", "V", "Pt", "Pt", "Pt", "Pt", "Pt", "Pt", "Pt", "Pt", "Pt"], "cartesian_positions_angstrom": [[1.156, 5.816, -15.194], [1.167, 1.814, -15.099], [1.158, 9.777, -15.099], [-1.212, 5.842, -14.116], [-1.515, 9.676, -14.079], [2.684, 7.802, -14.062], [-0.082, 11.699, -13.051], [0.072, 3.697, -13.066], [0.097, 7.903, -12.655], [1.375, 5.669, -12.582], [-2.423, 4.073, -12.476], [-2.568, 7.585, -12.443], [-0.979, 9.962, -11.215], [-0.856, 2.059, -11.279], [-2.094, 5.724, -10.669], [2.066, 6.112, -10.26], [0.058, 4.884, -9.737], [1.469, 2.555, -9.693], [0.359, 10.45, -9.264], [-1.684, 3.008, -8.933], [-0.043, 5.787, -7.456], [0.04, 11.834, -7.204], [-2.065, 7.299, -7.348], [2.064, 7.131, -7.119], [0.0, 10.455, -5.194], [0.0, 4.554, -5.194], [2.078, 2.951, -5.194], [2.078, 8.852, -5.194], [4.156, 5.901, -3.117], [-2.078, 7.249, -3.117], [0.0, 5.901, -3.117], [2.078, 7.249, -3.117], [0.0, 10.455, -1.039], [0.0, 4.554, -1.039], [2.078, 2.951, -1.039], [2.078, 8.852, -1.039], [4.156, 5.901, 1.039], [-2.078, 7.249, 1.039], [0.0, 5.901, 1.039], [2.078, 7.249, 1.039], [0.0, 10.455, 3.117], [0.0, 4.554, 3.117], [2.078, 2.951, 3.117], [2.078, 8.852, 3.117], [4.156, 5.901, 5.194], [-2.078, 7.249, 5.194], [0.0, 5.901, 5.194], [2.078, 7.249, 5.194], [0.008, 10.42, 7.244], [-0.011, 4.563, 7.267], [-2.095, 8.86, 7.268], [2.091, 8.824, 7.312], [-0.027, 5.947, 9.312], [-0.025, 11.737, 9.323], [-2.136, 7.231, 9.333], [2.091, 7.215, 9.41], [0.145, 10.336, 11.33], [-0.106, 4.633, 11.367], [-2.151, 8.938, 11.308], [2.198, 8.645, 11.638], [2.948, 4.576, 13.394], [-3.08, 7.308, 13.548], [0.384, 5.768, 13.758], [2.712, 7.502, 14.007], [0.361, 8.667, 14.346], [-3.158, 5.258, 15.001], [1.018, 3.386, 15.033], [-1.386, 7.213, 15.467], [-1.424, 3.529, 15.704], [2.638, 5.332, 15.788], [-0.126, 1.427, 16.587], [0.217, 5.391, 16.715], [0.211, 9.222, 16.737], [-2.44, 5.444, 17.559], [1.709, 3.294, 17.611], [1.716, 7.315, 17.756], [-0.837, 3.42, 18.331], [-0.795, 7.303, 18.374], [3.345, 5.311, 18.341], [0.862, 5.324, 19.331], [0.851, 9.289, 19.353], [-3.332, 7.318, 19.218], [-1.645, 5.364, 20.219], [-1.652, 9.261, 20.23], [2.528, 7.308, 20.243], [0.024, 11.24, 21.094], [0.018, 3.385, 21.091], [0.023, 7.309, 21.046], [1.666, 9.286, 21.939], [-2.49, 7.311, 21.926], [1.681, 5.334, 21.962], [-0.807, 5.332, 22.894], [-0.821, 9.262, 22.9], [-0.811, 1.431, 22.885], [-3.304, 5.379, 23.808], [0.862, 3.362, 23.934], [0.854, 7.282, 23.84]]}, "structure_relaxed_in_r2scan": {"lattice_angstrom": [[4.156, 5.901, 0.0], [-4.156, 5.901, 0.0], [1.328, 3.505, 39.587]], "species": ["V", "V", "V", "Pt", "Pt", "Pt", "Al", "Al", "In", "Pt", "Pt", "Pt", "Pt", "Pt", "As", "As", "Pt", "In", "As", "In", "Al", "Al", "As", "As", "As", "As", "In", "In", "Al", "As", "Al", "As", "As", "As", "In", "In", "Al", "As", "Al", "As", "As", "As", "In", "In", "Al", "As", "Al", "As", "As", "As", "In", "In", "Al", "Al", "As", "As", "As", "As", "In", "In", "Pt", "As", "In", "Pt", "As", "Pt", "Pt", "Pt", "Al", "Al", "Pt", "Pt", "Pt", "V", "V", "V", "Pt", "Pt", "Pt", "Pt", "Pt", "Pt", "Pt", "Pt", "Pt", "V", "V", "V", "Pt", "Pt", "Pt", "Pt", "Pt", "Pt", "Pt", "Pt", "Pt"], "cartesian_positions_angstrom": [[1.117, 5.77, -15.156], [1.168, 1.785, -15.085], [1.148, 9.729, -15.094], [-1.269, 5.813, -14.133], [-1.497, 9.662, -14.087], [2.686, 7.751, -14.028], [-0.104, 11.676, -13.072], [0.058, 3.663, -13.156], [0.082, 7.866, -12.647], [1.326, 5.608, -12.571], [-2.436, 4.036, -12.48], [-2.587, 7.554, -12.447], [-0.979, 9.991, -11.229], [-0.807, 2.166, -11.241], [-2.059, 5.724, -10.724], [2.054, 6.168, -10.316], [0.074, 4.842, -9.778], [1.513, 2.567, -9.682], [0.39, 10.498, -9.286], [-1.703, 3.015, -8.885], [-0.026, 5.751, -7.492], [0.043, 11.852, -7.203], [-2.042, 7.293, -7.357], [2.048, 7.12, -7.09], [0.0, 10.455, -5.194], [0.0, 4.554, -5.194], [2.078, 2.951, -5.194], [2.078, 8.852, -5.194], [4.156, 5.901, -3.117], [-2.078, 7.249, -3.117], [0.0, 5.901, -3.117], [2.078, 7.249, -3.117], [0.0, 10.455, -1.039], [0.0, 4.554, -1.039], [2.078, 2.951, -1.039], [2.078, 8.852, -1.039], [4.156, 5.901, 1.039], [-2.078, 7.249, 1.039], [0.0, 5.901, 1.039], [2.078, 7.249, 1.039], [0.0, 10.455, 3.117], [0.0, 4.554, 3.117], [2.078, 2.951, 3.117], [2.078, 8.852, 3.117], [4.156, 5.901, 5.194], [-2.078, 7.249, 5.194], [0.0, 5.901, 5.194], [2.078, 7.249, 5.194], [0.005, 10.425, 7.249], [-0.018, 4.563, 7.265], [-2.097, 8.859, 7.269], [2.087, 8.821, 7.311], [-0.019, 5.94, 9.315], [-0.026, 11.741, 9.327], [-2.132, 7.234, 9.33], [2.093, 7.219, 9.405], [0.109, 10.286, 11.319], [-0.135, 4.638, 11.374], [-2.194, 8.916, 11.334], [2.19, 8.632, 11.648], [2.957, 4.542, 13.42], [-3.102, 7.297, 13.538], [0.406, 5.761, 13.769], [2.703, 7.518, 14.032], [0.325, 8.655, 14.357], [-3.161, 5.262, 14.993], [1.014, 3.374, 15.04], [-1.415, 7.21, 15.528], [-1.428, 3.512, 15.741], [2.627, 5.368, 15.797], [-0.076, 1.426, 16.611], [0.222, 5.371, 16.704], [0.246, 9.244, 16.728], [-2.427, 5.45, 17.549], [1.732, 3.315, 17.601], [1.749, 7.311, 17.715], [-0.81, 3.427, 18.361], [-0.765, 7.301, 18.38], [3.358, 5.301, 18.359], [0.877, 5.352, 19.331], [0.869, 9.267, 19.347], [-3.304, 7.314, 19.218], [-1.638, 5.364, 20.194], [-1.643, 9.264, 20.196], [2.536, 7.31, 20.221], [0.024, 11.24, 21.084], [0.025, 3.385, 21.063], [0.016, 7.315, 21.028], [1.671, 9.289, 21.936], [-2.486, 7.316, 21.931], [1.673, 5.333, 21.967], [-0.819, 5.322, 22.899], [-0.824, 9.267, 22.878], [-0.826, 1.437, 22.871], [-3.32, 5.384, 23.773], [0.854, 3.372, 23.896], [0.832, 7.282, 23.805]]}}], "notes_on_the_results": {"notes": ["in its cell the two crystals have mixed, so the interface isn't abrupt: the barrier there is that of the mixed layer found, and not of the contact's own crystal and face, and the interface energy includes the heat of that reaction, as far as this thin cell and short search let it go", "the search could add or remove atoms at the chemical potentials given, as if from a reservoir, and the interface energy includes what that gained; had the two crystals been their only source, with pure elements left over or the alloy's proportions shifted, the same cells would give 0.65 J/m², or less if those elements reacted in turn"]}, "run_times": ["structure search with the learned potential PET-MAD (97 atoms): 534 s on 16 vCPUs (Intel Xeon).", "r²SCAN relaxation in our DFT code (97 atoms): 109 s on 16 vCPUs (AMD EPYC).", "r²SCAN single point in our DFT code (97 atoms): 569 s on 16 vCPUs (Intel Xeon)."]}